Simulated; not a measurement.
{"formula": "TlScTe2", "space_group": "P6_3/mmc", "property": "refractive index and optical absorption", "method": {"name": "r²SCAN with spin–orbit coupling, by independent particles, with the shift that would give HSE06's gap without the coupling, and without excitons, local fields or phonons", "program": "dft", "known_error": "In our tests it missed 15 measured gaps of compounds of Tl, Pb or Bi by 0.4 eV on average, mostly too low, and eight refractive indices were 4% too high."}, "notes": ["Each transition is smeared by 0.1 eV, which limits how well an onset is placed.", "The remaining notes are on the crystal's structure and ground state.", "The ground state's two gaps alone don't show whether spin–orbit coupling has inverted the bands.", "With spin–orbit coupling a gap in r²SCAN+rVV10 is usually too narrow, unless the bands are inverted, so it needn't be nearer the real one than the gap without."], "caution": "Some of these results are doubtful; see the notes after them.", "structure": {"cell": {"a": 4.204, "c": 16.247}, "sites": [["Tl", "2c", "1/3", "2/3", 0.25], ["Sc", "2a", 0, 0, 0], ["Te", "4f", "1/3", "2/3", 0.602]], "relaxed_in": "r²SCAN+rVV10", "starting_structure": "a guess, made by putting other elements into another crystal's structure, and relaxing or resizing it with learned potentials"}, "values": {"refractive_index_at_long_wavelengths": 3.25, "electronic_permittivity": 10.6, "refractive_index_at_589_nm": 3.95, "refractive_index_at_589_nm_by_polarisation": {"across c": 3.92, "along c": 4.0}, "birefringence_at_long_wavelengths": 0.126, "birefringence_at_589_nm": 0.082, "abbe_number": null, "onset_of_direct_absorption_at_1_per_μm_eV": 1.59, "onset_above_band_gap_eV": 1.3, "onset_of_direct_absorption_at_10_per_μm_eV": 2.24, "direct_absorption_at_589_nm_per_μm": 7.6, "efficiency_of_an_ideal_solar_cell_0.5_μm_thick_by_direct_absorption_percent": 1.5}, "ground_state": {"method": "r²SCAN+rVV10", "program": "dft", "energy_above_hull_meV_per_atom": 0, "magnetic_order": "none"}, "notes_on_the_results": {"notes": ["Every transition is moved up by 0.47 eV, which without the coupling would make the least direct gap 1.29 eV, as in HSE06. The coupling narrows r²SCAN's least direct gap by 0.15 eV, to 0.67 eV, which the shift makes 1.14 eV. It narrows r²SCAN's band gap by 0.23 eV, and the same change turns the 0.52 eV in HSE06 into 0.29 eV.", "Direct absorption that is under 1 per μm, but can still matter in a thick piece, begins at the least direct gap of 1.14 eV. The absorption at 589 nm is rough: near that height above the edge, a sum on this k-mesh without the coupling is up to 20% off the converged absorption. The absorption that is given below without the coupling is the converged one.", "Some polarisation reaches 1 per μm at 1.54 eV, and at 1.63 eV all of them do, a spread of 0.09 eV. By axis, it is first reached at 1.63 eV across c and 1.54 eV along c.", "Up to 8 eV, the mean ε₂, smoothed by 0.1 eV, has a peak of 18 at 3.3 eV.", "Light of 589 nm lies above the direct gap, so the index there is the real part of a complex one, which we haven't tested and which can change fast with the wavelength. The mean index rises by 0.4357 from 656 to 486 nm, for an Abbe number of 6.8, which doesn't count, since the crystal absorbs at or near those wavelengths.", "Sunlight (AM1.5G) offers 69.0 mA/cm² above the band gap of 0.29 eV, of which a film 500 nm thick on a mirror, with no reflection at its front, absorbs 29.2 by direct transitions. With only the radiative loss of a perfect absorber with that gap, a film's efficiency would be 1.5%. With so indirect a gap a real film also absorbs with a phonon's help, as silicon does, and could be far more efficient.", "Without the coupling, by the same functional and shift, absorption would reach 1 per μm at 1.87 eV, which is 1.35 eV above its band gap of 0.52 eV; the spread between polarisations would be 0.30 eV; at 589 nm the absorption would be 3.8 per μm and the index 4.04; a film's efficiency would be 4.3%.", "The remaining notes are on the crystal's structure and ground state.", "In r²SCAN+rVV10, a gap as narrow as this crystal's is often half the real one, or less."]}, "run_times": {"this_property": ["r²SCAN single point, 2 runs (8 atoms): 8 s (72 k-points) and 11 s (243 k-points) on 4 vCPUs (Intel Xeon).", "r²SCAN single point with band energies, 3 runs (8 atoms, 128 k-points): from 9 s (bands at 10 k-points) to 28 s (bands at 79 k-points) on 4 vCPUs (Intel Xeon), summing to 49 s.", "HSE06 single point with band energies (8 atoms, 98 k-points, bands at 4 k-points): 30 s on 16 vCPUs (Intel Xeon).", "r²SCAN+SOC single point with band energies (8 atoms, 98 k-points, with a search for the band edges over many further k-points): 13 s on 16 vCPUs (Intel Xeon).", "r²SCAN+SOC ground state and band symmetries (8 atoms, 72 k-points): 44 s on 16 vCPUs (Intel Xeon).", "r²SCAN+SOC single point with independent-particle optics (8 atoms, 243 k-points, 15,552-point k-mesh for the optics, 220 bands): 28 min on 16 vCPUs (Intel Xeon).", "r²SCAN single point with independent-particle optics (8 atoms, 243 k-points, 15,552-point k-mesh for the optics, 110 bands): 90 s on 16 vCPUs (Intel Xeon).", "r²SCAN single point with independent-particle optics (8 atoms, 243 k-points, 110 bands, k·p interpolation between the k-points): 43 s on 4 vCPUs (Intel Xeon).", "Together these used 8.3 vCPU-hours."]}}